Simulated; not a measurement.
{"formula": "Cs4RbBr5", "space_group": "I4/mmm", "property": "band gap", "method": {"name": "HSE06, without phonons or spin–orbit coupling, but for the values that name the coupling", "program": "dft"}, "notes": ["The change that spin–orbit coupling makes to the gap is from HSE06 made self-consistent with it."], "values": {"band_gap_eV": 5.52, "gap_type": "direct", "valence_top_at": "Γ", "conduction_bottom_at": "Γ", "least_direct_gap_eV": 5.52, "band_gap_with_spin_orbit_eV": 5.34, "least_direct_gap_with_spin_orbit_eV": 5.34}, "structure": {"cell": {"a": 5.064, "c": 35.738}, "sites": [["Cs", "4e", 0, 0, 0.1987], ["Cs", "4e", 0, 0, 0.4008], ["Rb", "2a", 0, 0, 0], ["Br", "2b", 0, 0, 0.5], ["Br", "4e", 0, 0, 0.0967], ["Br", "4e", 0, 0, 0.2997]], "relaxed_in": "r²SCAN+rVV10", "starting_structure": "a calculated one from the Alexandria database"}, "ground_state": {"method": "r²SCAN+rVV10", "program": "dft", "energy_above_hull_meV_per_atom": 40, "band_gap_eV": 4.83, "magnetic_order": "none"}, "notes_on_the_results": {"on_the_method": {"known_error": "In our tests on ten ionic halides to which it gave 4 to 6 eV, HSE06 was 1.1 to 2.6 eV narrower than the measured band gap."}}, "run_times": {"this_property": ["HSE06 single point with band energies (10 atoms, 25 k-points, bands at 4 k-points): 18 s on 16 vCPUs (Intel Xeon).", "r²SCAN+SOC single point with band energies (10 atoms, 25 k-points, with a search for the band edges over many further k-points): 12 s on 16 vCPUs (Intel Xeon).", "HSE06+SOC single point with band energies (10 atoms, 25 k-points, bands at 1 k-point): 58 s on 32 vCPUs (Intel Xeon).", "r²SCAN single point, 2 runs (10 atoms): 10 s (25 k-points) and 17 s (128 k-points) on 4 vCPUs (Intel Xeon).", "r²SCAN single point with band energies, 2 runs (10 atoms, 25 k-points): 13 s (bands at 3 k-points) and 22 s (bands at 29 k-points) on 4 vCPUs (Intel Xeon).", "Together these used 43 vCPU-minutes."]}}